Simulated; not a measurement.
{"formula": "AuAsP2O8", "space_group": "C2/m", "property": "refractive index and optical absorption", "method": {"name": "r²SCAN with spin–orbit coupling, by independent particles, with the shift that would give HSE06's gap without the coupling, and without excitons, local fields or phonons", "program": "dft", "known_error": "In our tests it missed 15 measured gaps of compounds of Tl, Pb or Bi by 0.4 eV on average, mostly too low, and eight refractive indices were 4% too high."}, "notes": ["Each transition is smeared by 0.1 eV, which limits how well an onset is placed.", "The onsets share the error of HSE06's gap. In our tests on 150 semiconductors to which it gave 1 to 4 eV, HSE06 missed the measured gap by 0.3 eV on average, and was up to about 1 eV too narrow in ionic ones.", "The remaining notes are on the crystal's structure and ground state.", "In our tests on compounds of Rh, Ir, Pd, Pt or Au with oxygen or a halogen, the gap in r²SCAN was typically 30 to 50% narrower than HSE06's, which may itself be too wide.", "With spin–orbit coupling a gap in r²SCAN is usually too narrow, so it needn't be nearer the real one than the gap without."], "values": {"refractive_index_at_long_wavelengths": 1.74, "electronic_permittivity": 3.01, "refractive_index_at_589_nm": 1.77, "refractive_index_at_589_nm_by_polarisation": {"at 33° from a": 1.74, "along b": 1.74, "at 43° from c": 1.84}, "birefringence_at_long_wavelengths": 0.078, "birefringence_at_589_nm": 0.103, "abbe_number": 20, "onset_of_direct_absorption_at_1_per_μm_eV": 2.94, "onset_above_band_gap_eV": 0.21, "onset_of_direct_absorption_at_10_per_μm_eV": 5.93, "direct_absorption_at_589_nm_per_μm": 0, "efficiency_of_an_ideal_solar_cell_0.5_μm_thick_by_direct_absorption_percent": 5.0}, "structure": {"cell": {"a": 7.888, "b": 5.004, "c": 8.444, "beta": 99.98}, "sites": [["Au", "2a", 0, 0, 0], ["As", "2c", 0, 0, 0.5], ["P", "4i", 0.3206, 0, 0.3192], ["O", "4i", 0.2163, 0, 0.4584], ["O", "4i", 0.2267, 0, 0.1517], ["O", "8j", 0.0585, 0.2512, 0.6552]], "relaxed_in": "r²SCAN", "starting_structure": "a calculated one from the Alexandria database"}, "ground_state": {"method": "r²SCAN", "program": "dft", "energy_above_hull_meV_per_atom": 49, "magnetic_order": "none"}, "notes_on_the_results": {"notes": ["Every transition is moved up by 1.02 eV, which without the coupling would make the least direct gap 3.19 eV, as in HSE06. The coupling narrows r²SCAN's least direct gap by 0.34 eV, to 1.84 eV, which the shift makes 2.86 eV. It narrows r²SCAN's band gap by 0.29 eV, and the same change turns the 3.02 eV in HSE06 into 2.73 eV.", "Some polarisation reaches 1 per μm at 2.90 eV, and at 3.06 eV all of them do, a spread of 0.16 eV. The first polarisation lies at 43° from a and the last along b, 90° apart.", "Up to 10 eV, the mean ε₂, smoothed, has 5 peaks, of which the lowest in energy and the most prominent are 0.51 at 3.2 eV, 0.40 at 4.2 eV, 1.6 at 7.2 eV and 2.4 at 8.8 eV.", "Sunlight (AM1.5G) offers 3.7 mA/cm² above the band gap of 2.73 eV, of which a film 500 nm thick on a mirror, with no reflection at its front, absorbs 2.2 by direct transitions. With only the radiative loss of a perfect absorber with that gap, a film's efficiency would be 5.0%.", "Without the coupling, by the same functional and shift, absorption would reach 1 per μm at 3.26 eV, which is 0.24 eV above its band gap of 3.02 eV; the spread between polarisations would be 0.20 eV; the index at 589 nm would be 1.76; the Abbe number would be 26.2; a film's efficiency would be 2.4%."]}, "run_times": {"this_property": ["r²SCAN single point (12 atoms, 64 k-points): 6 s on 4 vCPUs (AMD EPYC).", "HSE06 single point with band energies (12 atoms, 64 k-points, bands at 5 k-points): 17 s on 16 vCPUs (AMD EPYC).", "r²SCAN+SOC single point with band energies (12 atoms, 64 k-points, with a search for the band edges over many further k-points): 9 s on 16 vCPUs (AMD EPYC).", "r²SCAN+SOC single point with independent-particle optics (12 atoms, 108 k-points, 2,916-point k-mesh for the optics, 72 empty bands): 39 min on 16 vCPUs (AMD EPYC).", "r²SCAN single point with independent-particle optics (12 atoms, 108 k-points, 2,916-point k-mesh for the optics, 36 empty bands): 1.8 min on 16 vCPUs (AMD EPYC).", "r²SCAN single point with independent-particle optics (12 atoms, 108 k-points, 36 empty bands): 2.2 min on 4 vCPUs (AMD EPYC).", "Together these used 11 vCPU-hours."]}}